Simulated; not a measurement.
{"formula": "BeO", "space_group": "P6_3mc", "property": "a dopant's or impurity's charge states, levels and formation energy", "of": {"defect": "interstitial As"}, "series": ["Guests between the atoms in BeO (P6_3mc)", "As between the atoms in different crystals"], "results": {"r²SCAN": {"method": {"name": "r²SCAN supercell at one k-point, searched from several starting structures in PBEsol, corrected for its size, and set against HSE06's band edges", "program": "VASP 6.6.1 for the supercells and the alignment of the band edges, and our DFT code for the host's permittivities, gap in HSE06 and competing phases, with our own scripts for the search, the relaxations and the size correction", "known_error": "As it's run here, against 10 measured levels of interstitials (all in Si or Ge), this method was 0.08 eV off on average, or 7% of the gap (18% at worst), where guessing mid-gap is 27% off. Any that it didn't find in the gap (2) count as at its edge. That passed our mark. The tests of the method as it's run here weren't blind: the calculation, and our rules for which values count, were refined after results on those cases had been seen, though nothing was fitted to them. Formation energies were checked only for 8 interstitial 3d metals in Si, and were 0.43 eV (16%) from measured ones on average, and mostly too low.", "formation_energies": "They are VASP's, and aren't shifted to our DFT code's, since no repeat in that code gave one. Only one of the host's elements is set by our DFT code's formation energy of the host. VASP's PAW files here are lighter, and on 247 binary compounds such files' formation energies differed from our DFT code's by 2% on average, but by up to 0.6 eV an ion in oxides."}, "values": {"stable_charges": null, "transition_levels": null, "formation_energy_with_fermi_level_at_valence_band_top_eV": null, "formation_energy_with_fermi_level_in_mid_gap_eV": null}}, "HSE06": {"method": {"name": "HSE06 supercell at one k-point, with the atoms relaxed from where r²SCAN left them after a search in PBEsol, and corrected for its size", "program": "Our DFT code, after the semilocal runs in VASP 6.6.1, with our own scripts for the search, the relaxations and the size correction", "known_error": "As it's run here, against 9 measured levels of interstitials (all in Si or Ge), this method was 0.13 eV off on average, or 12% of the gap (28% at worst), where guessing mid-gap is 26% off. Any that it didn't find in the gap (2) count as at its edge. That missed our pass mark, since it lacked over a fifth of the levels. It gave no value for 1 more. The tests of the method as it's run here weren't blind: the calculation, and our rules for which values count, were refined after results on those cases had been seen, though nothing was fitted to them."}, "values": {"stable_charges": null, "transition_levels": null}}, "DD-RSH-CAM": {"method": {"name": "DD-RSH-CAM supercell at one k-point, with the atoms relaxed from where r²SCAN left them after a search in PBEsol, and corrected for its size", "program": "Our DFT code, after the semilocal runs in VASP 6.6.1, with our own scripts for the search, the relaxations and the size correction", "known_error": "As it's run here, against 9 measured levels of interstitials (all in Si or Ge), this method was 0.23 eV off on average, or 20% of the gap (54% at worst), and mostly too high, where guessing mid-gap is 26% off. Any that it didn't find in the gap (2) count as at its edge. That missed our pass mark, since it lacked over a fifth of the levels. It gave no value for 1 more. The tests of the method as it's run here weren't blind: the calculation, and our rules for which values count, were refined after results on those cases had been seen, though nothing was fitted to them."}, "values": {"stable_charges": null, "transition_levels": null}}}, "explaining_quantities": {"about": "These are for the first supercell, and the charges that came out stable, except those whose energy is only an estimate. Each functional relaxes from the last one's structure, and stops once it's predicted to gain under 8 meV more (16 in r²SCAN, after its first step), so distances may be a few hundredths of an Å off its own minimum, or still the last one's. One k-point can split bonds that should be equal, by as much as 6% for a soft centre in a narrow gap, and so a splitting of that size doesn't show a real distortion. A guest's move off its site may be false too. Orbitals are Kohn–Sham ones at the supercell's one k-point, which misses the band edges, and count from that functional's own valence-band top with no correction for the cell's charge, so they aren't transition levels. The nearest atoms needn't all be bonded.", "host_band_edges_on_r²SCAN's_structure_with_the_mean_potentials_aligned": {"r²SCAN": {"valence_band_top_eV": 0.0, "conduction_band_bottom_eV": 8.57}, "HSE06": {"valence_band_top_eV": -0.89, "conduction_band_bottom_eV": 8.67}}, "r²SCAN": {"moments_and_shares": "within VASP's atomic spheres", "by_charge": {"+5": {"is_settled": false, "nearest_atoms_Å": {"O": [1.8, 1.8, 1.8, 1.83, 1.84, 1.84]}, "largest_move_of_a_host_atom_Å": 1.01, "the_cell's_moment_μB": 0, "highest_filled_orbital": {"eV": -0.32, "percent_on_the_guest": 0}, "lowest_empty_orbital": {"eV": 4.91, "percent_on_the_guest": 38}}, "+3": {"is_settled": false, "nearest_atoms_Å": {"O": [1.79, 1.88, 1.88, 1.89], "Be": [2.11]}, "largest_move_of_a_host_atom_Å": 1.88, "the_cell's_moment_μB": 0, "highest_filled_orbital": {"eV": 1.49, "percent_on_the_guest": 22}, "lowest_empty_orbital": {"eV": 5.64, "percent_on_the_guest": 36}}, "+1": {"is_settled": false, "nearest_atoms_Å": {"O": [1.83, 1.88, 2.16], "Be": [1.96, 2.27]}, "largest_move_of_a_host_atom_Å": 1.38, "the_cell's_moment_μB": 0, "highest_filled_orbital": {"eV": 3.17, "percent_on_the_guest": 47}, "lowest_empty_orbital": {"eV": 6.26, "percent_on_the_guest": 46}}, "0": {"is_settled": false, "nearest_atoms_Å": {"O": [1.78, 2.21], "Be": [1.98, 1.98]}, "largest_move_of_a_host_atom_Å": 1.08, "the_cell's_moment_μB": 1, "moment_on_the_guest_μB": 0.41, "highest_filled_orbital": {"eV": 3.44, "percent_on_the_guest": 56}, "lowest_empty_orbital": {"eV": 5.1, "percent_on_the_guest": 59}}, "-1": {"is_settled": false, "nearest_atoms_Å": {"O": [1.84, 2.25], "Be": [1.95, 1.96]}, "largest_move_of_a_host_atom_Å": 1.17, "the_cell's_moment_μB": 0, "highest_filled_orbital": {"eV": 4.47, "percent_on_the_guest": 54}, "lowest_empty_orbital": {"eV": 8.1, "percent_on_the_guest": 28}}, "-3": {"is_settled": false, "nearest_atoms_Å": {"Be": [1.98, 1.98, 1.99, 1.99, 2.35]}, "largest_move_of_a_host_atom_Å": 3.07, "the_cell's_moment_μB": 0, "highest_filled_orbital": {"eV": 3.71, "percent_on_the_guest": 45}, "lowest_empty_orbital": {"eV": 9.15, "percent_on_the_guest": 0}}}}, "HSE06": {"moments_and_shares": "Hirshfeld's and Voronoi's, in our DFT code", "by_charge": {"+5": {"is_settled": false, "nearest_atoms_Å": {"O": [1.78, 1.78, 1.79, 1.83, 1.83, 1.83]}, "largest_move_of_a_host_atom_Å": 1.01, "the_cell's_moment_μB": 0, "highest_filled_orbital": {"eV": -0.33, "percent_on_the_guest": 0}, "lowest_empty_orbital": {"eV": 6.49, "percent_on_the_guest": 31}}, "+3": {"is_settled": false, "nearest_atoms_Å": {"O": [1.79, 1.86, 1.87, 1.88], "Be": [2.11]}, "largest_move_of_a_host_atom_Å": 1.87, "the_cell's_moment_μB": 0, "highest_filled_orbital": {"eV": 1.65, "percent_on_the_guest": 21}, "lowest_empty_orbital": {"eV": 6.87, "percent_on_the_guest": 30}}, "+1": {"is_settled": false, "nearest_atoms_Å": {"O": [1.82, 1.87, 2.16], "Be": [1.95, 2.27]}, "largest_move_of_a_host_atom_Å": 1.37, "the_cell's_moment_μB": 0, "highest_filled_orbital": {"eV": 3.39, "percent_on_the_guest": 41}, "lowest_empty_orbital": {"eV": 7.51, "percent_on_the_guest": 37}}, "0": {"is_settled": false, "nearest_atoms_Å": {"O": [1.77, 2.21], "Be": [1.98, 1.99]}, "largest_move_of_a_host_atom_Å": 1.07, "the_cell's_moment_μB": 1, "moment_on_the_guest_μB": 0.54, "highest_filled_orbital": {"eV": 3.79}, "lowest_empty_orbital": {"eV": 6.19, "percent_on_the_guest": 50}}, "-1": {"is_settled": false, "nearest_atoms_Å": {"O": [1.83, 2.25], "Be": [1.96, 1.97]}, "largest_move_of_a_host_atom_Å": 1.16, "the_cell's_moment_μB": 0, "highest_filled_orbital": {"eV": 4.8, "percent_on_the_guest": 47}, "lowest_empty_orbital": {"eV": 9.26, "percent_on_the_guest": 21}}, "-3": {"is_settled": false, "nearest_atoms_Å": {"Be": [1.98, 1.99, 1.98, 1.99, 2.31]}, "largest_move_of_a_host_atom_Å": 3.07, "the_cell's_moment_μB": 0, "highest_filled_orbital": {"eV": 3.91, "percent_on_the_guest": 40}, "lowest_empty_orbital": {"eV": 10.11, "percent_on_the_guest": 0}}}}, "DD-RSH-CAM": {"moments_and_shares": "Hirshfeld's and Voronoi's, in our DFT code", "by_charge": {"+5": {"is_settled": false, "nearest_atoms_Å": {"O": [1.77, 1.77, 1.77, 1.8, 1.81, 1.81]}, "largest_move_of_a_host_atom_Å": 1.0, "the_cell's_moment_μB": 0, "highest_filled_orbital": {"eV": -0.38, "percent_on_the_guest": 0}, "lowest_empty_orbital": {"eV": 9.43, "percent_on_the_guest": 31}}, "+3": {"is_settled": false, "nearest_atoms_Å": {"O": [1.77, 1.82, 1.85, 1.86], "Be": [2.11]}, "largest_move_of_a_host_atom_Å": 1.86, "the_cell's_moment_μB": 0, "highest_filled_orbital": {"eV": 2.05, "percent_on_the_guest": 24}, "lowest_empty_orbital": {"eV": 9.44, "percent_on_the_guest": 31}}, "+1": {"is_settled": false, "nearest_atoms_Å": {"O": [1.79, 1.84, 2.18], "Be": [1.94]}, "largest_move_of_a_host_atom_Å": 1.33, "the_cell's_moment_μB": 0, "highest_filled_orbital": {"eV": 3.88, "percent_on_the_guest": 42}, "lowest_empty_orbital": {"eV": 9.91, "percent_on_the_guest": 37}}, "0": {"is_settled": false, "nearest_atoms_Å": {"O": [1.76, 2.21], "Be": [1.99, 2.0]}, "largest_move_of_a_host_atom_Å": 1.02, "the_cell's_moment_μB": 1, "moment_on_the_guest_μB": 0.56, "highest_filled_orbital": {"eV": 4.23, "percent_on_the_guest": 53}, "lowest_empty_orbital": {"eV": 8.42, "percent_on_the_guest": 50}}, "-1": {"is_settled": false, "nearest_atoms_Å": {"O": [1.8, 2.26], "Be": [1.95, 1.96]}, "largest_move_of_a_host_atom_Å": 1.13, "the_cell's_moment_μB": 0, "highest_filled_orbital": {"eV": 5.41, "percent_on_the_guest": 48}, "lowest_empty_orbital": {"eV": 11.54, "percent_on_the_guest": 19}}, "-3": {"is_settled": false, "nearest_atoms_Å": {"Be": [1.99, 2.0, 2.0, 2.0, 2.27]}, "largest_move_of_a_host_atom_Å": 3.08, "the_cell's_moment_μB": 0, "highest_filled_orbital": {"eV": 4.4, "percent_on_the_guest": 41}, "lowest_empty_orbital": {"eV": 12.25, "percent_on_the_guest": 0}}}}}, "structure": {"host": {"relaxed_in": "r²SCAN", "relaxed_by": "our DFT code", "cell": {"a": 2.691, "c": 4.371}, "sites": [["Be", "2b", "1/3", "2/3", 0], ["O", "2b", "1/3", "2/3", 0.3777]], "starting_structure": "a measured one from the Crystallography Open Database"}, "defect_in_r²SCAN": {"supercell_vectors_Å": [[6.727, 6.991, 0.0], [-2.691, 9.321, 0.0], [4.036, 2.33, 8.741]], "the_16_nearest_atoms_from_the_guest_by_charge_Å": {"+5, not settled": [["O", -1.24, -0.72, 1.08], ["O", 0.01, 1.43, 1.09], ["O", 1.25, -0.72, 1.09], ["O", -1.23, 0.72, -1.15], ["O", 0.01, -1.44, -1.14], ["O", 1.26, 0.72, -1.13], ["Be", -1.43, -0.83, -1.71], ["Be", 0.01, 1.67, -1.7], ["Be", 1.46, -0.83, -1.7], ["Be", 1.45, 0.83, 1.7], ["Be", 0.01, -1.7, 1.69], ["Be", -1.47, 0.85, 1.69], ["Be", -2.72, 1.58, -0.66], ["Be", 2.73, 1.56, -0.64], ["Be", 0.01, -3.15, -0.65], ["O", -2.68, 1.56, 0.97]], "+3, not settled": [["O", -1.54, 0.91, -0.11], ["O", -0.2, -1.84, -0.28], ["O", 1.5, 1.1, -0.27], ["O", -0.09, 0.05, -1.89], ["Be", 1.06, -0.6, 1.73], ["O", -0.11, 0.07, 2.48], ["Be", 1.39, 0.97, -1.88], ["Be", -0.15, -1.69, -1.89], ["Be", -1.57, 0.93, -1.82], ["Be", 2.69, 0.11, 0.32], ["Be", 1.23, -2.4, 0.33], ["Be", -1.56, -2.37, 0.44], ["Be", 1.28, 2.54, 0.44], ["O", 2.51, -1.45, -0.13], ["Be", -2.89, 0.05, 0.48], ["Be", -1.46, 2.5, 0.49]], "+1, not settled": [["O", -0.53, 0.33, 1.72], ["O", -0.51, -1.56, -0.92], ["Be", -0.61, 1.33, -1.31], ["O", 1.12, 1.47, -1.12], ["Be", 2.23, 0.32, -0.28], ["Be", 0.95, -2.09, -0.29], ["Be", -0.48, -1.31, 2.04], ["Be", 0.95, 1.17, 2.0], ["O", 0.88, -2.03, 1.4], ["O", 2.27, 0.38, 1.42], ["O", 2.25, -1.24, -0.89], ["O", -2.14, 1.42, -1.08], ["Be", -1.9, -2.04, -0.3], ["Be", -0.51, -1.24, -2.52], ["Be", -1.89, 1.17, 1.94], ["O", -0.51, 0.47, -2.87]], "0, not settled": [["O", -0.96, -0.55, 1.4], ["Be", 1.38, 0.8, 1.17], ["Be", -0.61, -0.36, -1.85], ["O", 1.2, 0.68, -1.74], ["Be", -0.46, -2.02, 1.3], ["Be", -1.99, 0.62, 1.31], ["O", 2.55, -0.2, 0.58], ["O", 1.13, 2.3, 0.58], ["Be", 2.42, -0.2, -1.1], ["Be", 1.06, 2.19, -1.11], ["O", -1.89, 0.62, -1.82], ["O", -0.42, -1.95, -1.82], ["O", -1.7, 2.1, 0.59], ["O", 0.95, -2.55, 0.59], ["Be", -1.7, 2.09, -1.09], ["Be", 0.95, -2.54, -1.09]], "-1, not settled": [["O", -1.01, -0.55, 1.44], ["Be", -0.64, -0.35, -1.81], ["Be", 1.38, 0.8, 1.14], ["O", 1.22, 0.7, -1.75], ["Be", -0.38, -1.95, 1.22], ["Be", -1.92, 0.67, 1.25], ["Be", 2.41, -0.18, -1.09], ["O", 2.59, -0.17, 0.58], ["Be", 1.06, 2.18, -1.1], ["O", 1.18, 2.34, 0.58], ["O", -0.42, -1.94, -1.87], ["O", -1.9, 0.63, -1.87], ["O", -1.71, 2.19, 0.6], ["Be", 0.95, -2.47, -1.07], ["Be", -1.65, 2.07, -1.07], ["O", 1.02, -2.6, 0.59]], "-3, not settled": [["Be", -0.02, 0.0, -1.98], ["Be", 1.6, 0.96, 0.65], ["Be", 0.11, -1.88, 0.62], ["Be", -1.58, 1.02, 0.63], ["Be", -0.26, -0.18, 2.33], ["O", 1.35, 0.7, 2.27], ["O", -1.28, -2.44, -0.04], ["O", -2.79, 0.04, 0.01], ["O", 1.41, 0.81, -2.29], ["O", 2.83, 0.02, 0.0], ["O", 1.45, 2.43, 0.01], ["O", 0.01, -1.63, -2.32], ["O", -1.41, 2.47, -0.05], ["O", -1.41, 0.82, -2.33], ["Be", -2.35, -1.4, 0.8], ["O", 1.45, -2.47, -0.04]]}}}, "notes": {"on all the methods": ["Charges from +5 to −3 were calculated, in a supercell of 104 atoms whose images lie 9.7 Å apart. There, at one mean-value k-point, away from Γ, VASP relaxed 31 defect structures with PBEsol, and then, with r²SCAN, the best at each charge that the defect held. A relaxation stops, often at its first step in the second functional, once it is predicted to gain under 4 meV more in the first or 8 meV in the second (16 after its first step), and that gain is counted. One that runs out of steps may have up to 50 meV left. The size correction (after Kumagai and Oba) uses a static permittivity of 6.7 to 7.5 by axis.", "Only its likeliest places were calculated, so a lower one may have been missed.", "A guest that takes a host atom's site, and leaves that atom between the others, can count as this defect too, but the search often misses such forms. The values aren't compared with those of the two as separate defects, which may cost less.", "At a charge of +3 it has in effect taken one Be's site in the first supercell, so the atom without a site is the host's.", "At a charge of −3 it has in effect taken one O's site in the first supercell, so the atom without a site is the host's.", "Only the nearest neighbours are listed, so longer bonds may be left out.", "Every value leaves out spin–orbit coupling, which in r²SCAN hardly changes the host's gap.", "The host was relaxed with its symmetry kept. On a coarser k-mesh that both codes took, VASP's gap with the supercell's PAW files differs from our DFT code's in HSE06 by +0.000 eV (+0.0%), and in DD-RSH-CAM by −0.006 eV (−0.1%).", "DD-RSH-CAM's share of exact exchange comes from the electronic permittivity in r²SCAN, and wasn't made self-consistent. Fitted to the screening in the random-phase approximation on r²SCAN's bands, its inverse range is 1.55 Å⁻¹.", "The search can miss a lower structure. In the quickest 59 settled defects of a random sample, twelve further random starting structures at each charge that they held lowered the least energy at some Fermi level by over 0.1 eV in 8, in r²SCAN's first supercell, and by up to 1.3 eV (26% of that gap). This record's search had no such random structures.", "To scale any error here, 0.1 eV is 1% of this crystal's gap in HSE06. The tests and other runs of ours that the methods' notes cite mostly used earlier builds of the programs."], "on r²SCAN": ["The band edges are HSE06's, by our DFT code, 9.6 eV apart, with the top placed by VASP. Aligned by the mean electrostatic potential, HSE06's valence-band top lies 0.89 eV below r²SCAN's, and its conduction-band bottom 0.10 eV above r²SCAN's, whose gap is 8.57 eV with the supercell's settings. Unless it is said below, a deep level stays put while those edges move, so its depth changes by that edge's shift.", "The defect's levels aren't settled, since at a charge of −3 a run didn't finish or didn't settle.", "The study goes on without counting those runs of the defect, so none of the numbers below is settled. As the Fermi level rises through the gap, the defect's charge goes from +5 to +3, then +1, then 0, then −1, then −3. (+5/+3) lies 1.69 eV above the valence-band top and 7.88 eV below the conduction-band bottom. It takes more than one electron at once (negative U), and there the charge +4 lies 0.51 eV higher. (+3/+1) lies 3.72 eV above the valence-band top and 5.85 eV below the conduction-band bottom. It takes more than one electron at once, but there the charge +2 lies 0.05 eV higher, so near that a negative U isn't shown. (+1/0) lies 4.45 eV above the valence-band top and 5.12 eV below the conduction-band bottom. (0/−1) lies 5.91 eV above the valence-band top and 3.66 eV below the conduction-band bottom. (−1/−3) lies 7.12 eV above the valence-band top and 2.45 eV below the conduction-band bottom. It takes more than one electron at once (negative U), and there the charge −2 lies 0.64 eV higher with its hole self-trapped (and its self-interaction taken out).", "At a charge of −3, it has 5 Be at 1.98 to 2.35 Å, and one O atom has moved 3.1 Å away from it. At a charge of −1, it has 1 O at 1.84 Å and 2 Be at 1.95 Å, and one O atom has moved 1.2 Å away from it. At a charge of 0, with one unpaired electron and 57% of the atoms' spin on one As, it has 1 O at 1.78 Å and 2 Be at 1.98 Å, and one O atom has moved 1.1 Å away from it. At a charge of +1, it has 3 O at 1.83 to 2.16 Å and 1 Be at 1.96 Å, and one Be atom has moved 1.4 Å away from it. At a charge of +3, it has 4 O at 1.79 to 1.89 Å and 1 Be at 2.11 Å, and one Be atom has moved 1.9 Å away from it.", "Formation energy, not settled: 13.56 eV with the Fermi level in mid-gap (−1.70 eV at the valence-band top and 5.01 eV at the conduction-band bottom), under the conditions of growth that favour the defect most, with a chemical potential, counted from the element at 0 K, of 0.00 eV for As, in equilibrium with elemental As. Where the energy is below zero, the defect would form until it had moved the Fermi level.", "At a charge of +1 the defect can capture an electron from the conduction-band bottom, which frees 5.12 eV. Its luminescence isn't settled, since its levels aren't, so these numbers are only for information. The atoms then move, by 9.3 amu^½ Å in mass-weighted distance, and give 3.23 eV to phonons, so the emission peaks at 1.89 eV. Of that relaxation, 0.43 eV is the correction for the cell's size, mostly for the ions' polarisation beyond it. The motion and its forces are only those within the cell. By the forces that set off that motion, the phonons' mean energy is 64 meV, and so the Huang–Rhys factor is 51. That makes the band 1.07 eV wide at half its height in the cold, and 1.16 eV at 300 K. The two states' parabolas cross 0.28 eV up, which is the classical barrier to capture without light. Any error in HSE06's gap passes into these energies. The two charges' structures weren't found in matching places and orientations, and copies that are alike in the crystal can differ in energy in this supercell at its one k-point. So the final state was relaxed again from its copy nearest the initial structure, and ended 0.05 eV higher. The relaxation above is to the state as first found, and is unsure by at least that difference, which is 2% of it.", "At a charge of −3 at least one starting structure didn't settle, or moved atoms too far out for this cell, and is left out. At a charge of +5 the correction for the cell's size is 7.5 eV. It takes the charge as a point, and hasn't been tested here at so high a charge, so what rests on that state is less sure than usual.", "The chemical potentials rest on energies at 0 K in r²SCAN, by our DFT code, of the elements, the host and any competing phases, each relaxed within its symmetry and searched for lower magnetic states in small cells. Those phases were picked from lists of known and predicted crystals by earlier calculations and learned potentials' estimates, so one may have been missed. Unmeasured cells that seem to be only the host with a little of the guest weren't counted."], "on HSE06": ["The defect's levels aren't settled, since at a charge of −3 a run didn't finish or didn't settle. The study goes on without counting those runs of the defect, so none of the numbers below is settled.", "Our DFT code then relaxed the perfect cell and ten of the defect's structures in HSE06, on the same lattice. The perfect cell's atoms hardly moved. The valence-band top and the gap of 9.56 eV are HSE06's by our DFT code for the crystal's own cell, whose atoms were relaxed likewise, but on a k-mesh and with its symmetry kept. That hardly changed the gap.", "At each structure's end our DFT code searched for a lower electronic state, with the net spin free. The atoms were held in that search, so it can miss a state that is lower only once they have moved. For the states that count it found none more than 0.03 eV lower.", "As the Fermi level rises through the gap, the defect's charge goes from +5 to +3, then +1, then 0, then −1, then −3. (+5/+3) lies 1.66 eV above the valence-band top and 7.91 eV below the conduction-band bottom. It takes more than one electron at once (negative U), and there the charge +4 lies 0.69 eV higher. (+3/+1) lies 3.64 eV above the valence-band top and 5.93 eV below the conduction-band bottom. It takes more than one electron at once (negative U), and there the charge +2 lies 0.17 eV higher. (+1/0) lies 4.36 eV above the valence-band top and 5.20 eV below the conduction-band bottom. (0/−1) lies 5.74 eV above the valence-band top and 3.83 eV below the conduction-band bottom. (−1/−3) lies 6.94 eV above the valence-band top and 2.62 eV below the conduction-band bottom. It takes more than one electron at once (negative U), and there the charge −2 lies 0.99 eV higher.", "Counting from the valence-band top, the study from r²SCAN's energies, in the same gap, has (+5/+3) at 1.69 eV; (+3/+1) at 3.72 eV; (+1/0) at 4.45 eV; (0/−1) at 5.91 eV; (−1/−3) at 7.12 eV.", "At a charge of −3, it has 5 Be at 1.98 to 2.31 Å, and one O atom has moved 3.1 Å away from it. At a charge of −1, it has 1 O at 1.83 Å and 2 Be at 1.96 Å, and one O atom has moved 1.2 Å away from it. At a charge of 0, with one unpaired electron and 54% of the atoms' spin on one As, it has 1 O at 1.77 Å and 2 Be at 1.99 Å, and one O atom has moved 1.1 Å away from it. At a charge of +1, it has 3 O at 1.82 to 2.16 Å and 1 Be at 1.95 Å, and one Be atom has moved 1.4 Å away from it. At a charge of +3, it has 4 O at 1.79 to 1.88 Å and 1 Be at 2.11 Å, and one Be atom has moved 1.9 Å away from it.", "The defect's own relaxation in HSE06 gained 0.03 eV at +5, 0.02 eV at +4, 0.02 eV at +3, 0.03 eV at +2, 0.02 eV at +1, 0.01 eV at 0, 0.01 eV at −1, 0.01 eV at −2 and 0.02 eV at −3.", "At a charge of +1 the defect can capture an electron from the conduction-band bottom, which frees 5.20 eV. Its luminescence isn't settled, since its levels aren't, so these numbers are only for information. The atoms then move, by 9.3 amu^½ Å in mass-weighted distance, and give 3.30 eV to phonons, so the emission peaks at 1.90 eV. Of that relaxation, 0.43 eV is the correction for the cell's size, mostly for the ions' polarisation beyond it. The motion and its forces are only those within the cell. By the forces that set off that motion, the phonons' mean energy is 64 meV, and so the Huang–Rhys factor is 52. That makes the band 1.08 eV wide at half its height in the cold, and 1.18 eV at 300 K. The two states' parabolas cross 0.27 eV up, which is the classical barrier to capture without light. Any error in HSE06's gap passes into these energies.", "At a charge of −3 at least one starting structure didn't settle, or moved atoms too far out for this cell, and is left out. At a charge of +5 the correction for the cell's size is 5.9 eV. It takes the charge as a point, and hasn't been tested here at so high a charge, so what rests on that state is less sure than usual."], "on DD-RSH-CAM": ["The defect's levels aren't settled, since at a charge of −3 a run didn't finish or didn't settle. The study goes on without counting those runs of the defect, so none of the numbers below is settled.", "Our DFT code then relaxed the perfect cell and ten of the defect's structures in DD-RSH-CAM, on the same lattice. The perfect cell's atoms hardly moved. The valence-band top and the gap of 11.66 eV are DD-RSH-CAM's by our DFT code for the crystal's own cell, whose atoms were relaxed likewise, but on a k-mesh and with its symmetry kept. That narrowed the gap by 0.01 eV. DD-RSH-CAM's share of exact exchange falls from 100% at short range to 34% at long range, which is the inverse of the crystal's electronic permittivity, and is half way between at 0.3 Å.", "At each structure's end our DFT code searched for a lower electronic state, with the net spin free. The atoms were held in that search, so it can miss a state that is lower only once they have moved. For the states that count it found none more than 0.03 eV lower.", "As the Fermi level rises through the gap, the defect's charge goes from +5 to +3, then +1, then 0, then −1, then −3. (+5/+3) lies 3.25 eV above the valence-band top and 8.41 eV below the conduction-band bottom. It takes more than one electron at once (negative U), and there the charge +4 lies 0.79 eV higher. (+3/+1) lies 5.19 eV above the valence-band top and 6.48 eV below the conduction-band bottom. It takes more than one electron at once (negative U), and there the charge +2 lies 0.36 eV higher. (+1/0) lies 5.66 eV above the valence-band top and 6.01 eV below the conduction-band bottom. (0/−1) lies 7.18 eV above the valence-band top and 4.49 eV below the conduction-band bottom. (−1/−3) lies 8.28 eV above the valence-band top and 3.38 eV below the conduction-band bottom. It takes more than one electron at once (negative U), and there the charge −2 lies 0.97 eV higher.", "Counting from the valence-band top, the study from r²SCAN's energies, in HSE06's gap of 9.6 eV, has (+5/+3) at 1.69 eV; (+3/+1) at 3.72 eV; (+1/0) at 4.45 eV; (0/−1) at 5.91 eV; (−1/−3) at 7.12 eV. That puts (+5/+3) 7.88 eV, (+3/+1) 5.85 eV, (+1/0) 5.12 eV, (0/−1) 3.66 eV and (−1/−3) 2.45 eV below HSE06's conduction-band bottom.", "At a charge of −3, it has 5 Be at 1.99 to 2.27 Å, and one O atom has moved 3.1 Å away from it. At a charge of −1, it has 1 O at 1.80 Å and 2 Be at 1.96 Å, and one O atom has moved 1.1 Å away from it. At a charge of 0, with one unpaired electron and 56% of the atoms' spin on one As, it has 1 O at 1.76 Å and 2 Be at 2.00 Å, and one O atom has moved 1.0 Å away from it. At a charge of +1, it has 2 O at 1.79 to 1.84 Å and 1 Be at 1.94 Å, and one Be atom has moved 1.3 Å away from it. At a charge of +3, it has 4 O at 1.77 to 1.86 Å and 1 Be at 2.11 Å, and one Be atom has moved 1.9 Å away from it.", "The defect's own relaxation in DD-RSH-CAM gained 0.13 eV at +5, 0.12 eV at +4, 0.09 eV at +3, 0.12 eV at +2, 0.09 eV at +1, 0.06 eV at 0, 0.04 eV at −1, 0.05 eV at −2 and 0.08 eV at −3.", "At a charge of +1 the defect can capture an electron from the conduction-band bottom, which frees 6.01 eV. Its luminescence isn't settled, since its levels aren't, so these numbers are only for information. The atoms then move, by 8.7 amu^½ Å in mass-weighted distance, and give 3.62 eV to phonons, so the emission peaks at 2.39 eV. Of that relaxation, 0.43 eV is the correction for the cell's size, mostly for the ions' polarisation beyond it. The motion and its forces are only those within the cell. By the forces that set off that motion, the phonons' mean energy is 66 meV, and so the Huang–Rhys factor is 55. That makes the band 1.15 eV wide at half its height in the cold, and 1.24 eV at 300 K. The two states' parabolas cross 0.39 eV up, which is the classical barrier to capture without light. Any error in DD-RSH-CAM's gap passes into these energies.", "At a charge of −3 at least one starting structure didn't settle, or moved atoms too far out for this cell, and is left out. At a charge of +5 the correction for the cell's size is 5.9 eV. It takes the charge as a point, and hasn't been tested here at so high a charge, so what rests on that state is less sure than usual."]}, "run_times": ["HSE06 single point, with a search for lower states, in our DFT code, 2 runs (104 to 105 atoms): 123 to 404 s each on 8 vCPUs (AMD EPYC, Intel Xeon).", "HSE06 relaxation, with a search for lower states, in our DFT code, 12 runs (104 to 105 atoms): 61 to 1,654 s each on 8 vCPUs (AMD EPYC, Intel Xeon).", "HSE06 band edges of the host in our DFT code, 2 runs (4 atoms): 5 to 6 s each on 16 vCPUs (AMD EPYC).", "HSE06 relaxation of the host's own cell in our DFT code (4 atoms): 7 s on 8 vCPUs (AMD EPYC).", "DD-RSH-CAM single point, with a search for lower states, in our DFT code, 2 runs (104 to 105 atoms): 230 to 1,095 s each on 8 vCPUs (AMD EPYC, Intel Xeon).", "DD-RSH-CAM relaxation, with a search for lower states, in our DFT code, 12 runs (104 to 105 atoms): 119 to 2,957 s each on 8 vCPUs (AMD EPYC, Intel Xeon).", "DD-RSH-CAM band edges of the host in our DFT code (4 atoms): 6 s on 16 vCPUs (AMD EPYC).", "DD-RSH-CAM relaxation of the host's own cell in our DFT code (4 atoms): 14 s on 8 vCPUs (AMD EPYC).", "DD-RSH-CAM band edges of the host in our DFT code (4 atoms): 28 s on 8 vCPUs (Intel Xeon)."]}